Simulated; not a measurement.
{"material": "ZrO2 with Ca on 3.12% of the cation sites and Ta on 6.25% of the cation sites, stress-free", "series": ["Fluorite oxides with 1 Ca on cation sites and 2 Ta on cation sites, in a cell of 32 formula units, stress-free: the host changes", "ZrO2 with 1 X on cation sites and 2 Ta on cation sites, in a cell of 32 formula units, stress-free: the element X changes", "ZrO2 with n Ca on cation sites and 2n Ta on cation sites, in a cell of 32 formula units, stress-free: the number n changes"], "method": "Plane-wave PAW DFT in our DFT code, with static nuclei, in a neutral periodic cell of 32 formula units, Zr29Ta2CaO64. Structures were searched with the learned potential PET-MAD, which also proposed the steps, and relaxed on r²SCAN+rVV10's forces at the k-point (¼, ¼, ¼). Values in r²SCAN, PBEsol and LDA are each relaxed again in that functional, on its own lattice, and HSE06's are single points on the r²SCAN+rVV10 structures. Energies, gaps and charges are taken on four k-points that include Γ, after a search for lower electronic states, which also tries spin in the main method, and in the others if the gap is narrow. A gap is between the last filled and the first empty level there, a defect's included. The smooth cutoff is centred at 570 eV, or 510 eV in HSE06. The cell's edges are free and its angles held, but for the monoclinic phase's own. The polar phase's long axis is a, its polar and spacer layers alternate along b, and its polar axis is c. Space groups are those of the pure oxides. Each phase was tested for a plateau by relaxing its atoms further, towards 0.001 eV/Å, and then its cell if they moved, and any fall of over 0.5 meV per formula unit was kept. The cations are in one fixed quasi-random arrangement. Coordinations are Hoppe's effective ones, with their weighted bond lengths. The search for the tetragonal phase leans against forms in which Hf and Zr lose their eighth bond, and of two searches for a sevenfold phase, one that keeps it whole is preferred to one that half collapses. Two cells' levels are lined up by the mean electrostatic potential at their O atoms. There is no vibrational, surface or interface energy.", "known_errors": ["The checks against measurements give mean differences, for r²SCAN+rVV10 unless another method is named. Our marks were set beforehand. A value's is in brackets, and changes between compositions or stresses have to be within 50% of their size, with 80% going the right way.", "The polar phase's lattice constants, against measured ones of HfO2 with Ce, Y or Zr and of ZrO2: 0.6% off on 16 values (mark 1%). This met our marks.", "The HSE06 gap, against a film of Hf0.5Zr0.5O2: 6% too high on 1 value (mark 10%). This met our marks.", "The tetragonal phase's energy over the monoclinic's at 0 K, against the heats of that change in hot HfO2 and ZrO2: 28% too high on 2 values (mark 30%); the change is 98% off. This missed our marks.", "Whether the dopants with which one lab found a high remanent polarisation (Y, La, Sr, Ba, Nd, Sm and Er) favour polar over monoclinic HfO2, at 6.25%, more than those with a low one (Al, Ga, In, Mg, Co and Ni): 42 of 42 pairs go the right way. This met our marks. The order within either group wasn't tested.", "Which way HfO2's phases move with more Y, Sr, Ba, Mg or Ce, against experiment: 5 of 6 go the right way. This met our marks. The wrong one is Mg's.", "Other dopants weren't checked, nor the effects of vacancies or strain.", "VASP's r²SCAN+rVV10 differs by 6% on 23 energies (of 36 meV per formula unit on average).", "In undoped crystals, on 33 energies (of 47 meV per formula unit on average), the differences from the RPA are 6% for r²SCAN+rVV10, 33% for r²SCAN, 13% for PBEsol, 35% for LDA and 50% for HSE06.", "A doped cell's stress-free phases are searched twice, the second time harder. So a lower form may remain.", "Another quasi-random arrangement of the dopants changed 84 energies between phases by 24% on average, and 28 meV per formula unit at most."], "energy_over_the_polar_phase_meV_per_formula_unit": {"monoclinic (P2₁/c)": {"r²SCAN+rVV10": -32.0, "r²SCAN": -47.5, "PBEsol": -50.1, "LDA": -37.4, "HSE06": -58.9, "methods_agree_on_the_sign": "yes"}, "antipolar orthorhombic (Pbca)": {"r²SCAN+rVV10": -14.3, "r²SCAN": -10.3, "PBEsol": -11.6, "LDA": -13.8, "HSE06": -7.8, "methods_agree_on_the_sign": "yes"}, "tetragonal (P4₂/nmc)": {"r²SCAN+rVV10": 23.9, "r²SCAN": 26.7, "PBEsol": 23.9, "LDA": 2.5, "HSE06": 28.5, "methods_agree_on_the_sign": "yes"}}, "lowest_of_these": {"r²SCAN+rVV10": "monoclinic", "r²SCAN": "monoclinic", "PBEsol": "monoclinic", "LDA": "monoclinic", "HSE06": "monoclinic"}, "r²SCAN+rVV10_over_the_polar_phase_in_two_other_quasi_random_arrangements_searched_once_meV_per_formula_unit": [{"monoclinic": -32.7, "antipolar": -13.8, "tetragonal": 15.1}, {"monoclinic": -33.6, "antipolar": -12.3, "tetragonal": 22.0}], "changes": {"from": "ZrO2, stress-free", "the monoclinic (P2₁/c) phase's energy over the polar phase's, in meV per formula unit": {"r²SCAN+rVV10": 2.2, "r²SCAN": 2.9, "PBEsol": 2.6, "LDA": 2.1, "HSE06": 3.8, "methods_agree_on_the_sign": "yes"}, "the antipolar orthorhombic (Pbca) phase's energy over the polar phase's, in meV per formula unit": {"r²SCAN+rVV10": -0.5, "r²SCAN": -0.3, "PBEsol": -0.4, "LDA": -0.6, "HSE06": -0.4, "methods_agree_on_the_sign": "too close to tell"}, "the tetragonal (P4₂/nmc) phase's energy over the polar phase's, in meV per formula unit": {"r²SCAN+rVV10": -2.9, "r²SCAN": -3.7, "PBEsol": -2.1, "LDA": -7.6, "HSE06": -3.2, "methods_agree_on_the_sign": "yes"}, "the polar phase's gap, in eV": {"r²SCAN+rVV10": -0.27, "r²SCAN": -0.27, "PBEsol": -0.25, "LDA": -0.28, "HSE06": -0.28, "methods_agree_on_the_sign": "yes"}, "the polar phase's last filled and first empty levels, in eV": {"HSE06": [0.04, -0.23]}}, "phases": {"polar orthorhombic (Pca2₁)": {"search": "PET-MAD relaxed 51 starts, of which 51 kept this phase, and r²SCAN+rVV10 refined 2.", "r²SCAN+rVV10": {"a_b_c_A": [5.269, 5.056, 5.082], "volume_per_cation_site_A3": 33.85, "by_element": {"Ta": {"coordination": 6.6, "bond_A": 2.047, "bader_charge_e": 3.04}, "Zr": {"coordination": 6.7, "bond_A": 2.144, "bader_charge_e": 2.69}, "Ca": {"coordination": 6.8, "bond_A": 2.302, "bader_charge_e": 1.58}, "O": {"coordination": 3.4, "bond_A": 2.138, "bader_charge_e": -1.34}}, "mean_anion_shifts_from_fluorite_A": {"tetragonal_along_a": 0.357, "polar_along_c": 0.288, "antipolar_along_c": 0.283}, "rms_shift_from_the_pure_phase_A": 0.07}, "r²SCAN": {"a_b_c_A": [5.286, 5.067, 5.098]}, "PBEsol": {"a_b_c_A": [5.256, 5.047, 5.071]}, "LDA": {"a_b_c_A": [5.212, 5.011, 5.03]}, "gap_eV": {"r²SCAN+rVV10": 4.13, "r²SCAN": 4.13, "PBEsol": 3.62, "LDA": 3.62, "HSE06": 5.24}}, "monoclinic (P2₁/c)": {"search": "PET-MAD relaxed 51 starts, of which 51 kept this phase, and r²SCAN+rVV10 refined 2.", "r²SCAN+rVV10": {"a_b_c_A": [5.282, 5.123, 5.229], "angles_deg": [90.0, 90.0, 99.1], "volume_per_cation_site_A3": 34.93, "by_element": {"Ta": {"coordination": 6.7, "bond_A": 2.048, "bader_charge_e": 3.04}, "Zr": {"coordination": 6.7, "bond_A": 2.14, "bader_charge_e": 2.68}, "Ca": {"coordination": 6.8, "bond_A": 2.293, "bader_charge_e": 1.58}, "O": {"coordination": 3.4, "bond_A": 2.136, "bader_charge_e": -1.33}}}, "r²SCAN": {"a_b_c_A": [5.326, 5.149, 5.222], "angles_deg": [90.0, 90.0, 99.4]}, "PBEsol": {"a_b_c_A": [5.291, 5.124, 5.208], "angles_deg": [90.0, 90.0, 99.6]}, "LDA": {"a_b_c_A": [5.233, 5.08, 5.179], "angles_deg": [90.0, 90.0, 99.5]}, "gap_eV": {"r²SCAN+rVV10": 4.05, "r²SCAN": 4.02, "PBEsol": 3.49, "LDA": 3.51, "HSE06": 5.12}, "last_filled_and_first_empty_levels'_shifts_from_the_polar_phase_eV": {"HSE06": [-0.02, -0.14]}}, "antipolar orthorhombic (Pbca)": {"search": "PET-MAD relaxed 51 starts, of which 51 kept this phase, and r²SCAN+rVV10 refined 2.", "r²SCAN+rVV10": {"a_b_c_A": [5.256, 5.028, 5.083], "volume_per_cation_site_A3": 33.59, "by_element": {"Ta": {"coordination": 6.7, "bond_A": 2.05, "bader_charge_e": 3.04}, "Zr": {"coordination": 6.8, "bond_A": 2.148, "bader_charge_e": 2.69}, "Ca": {"coordination": 6.9, "bond_A": 2.305, "bader_charge_e": 1.58}, "O": {"coordination": 3.4, "bond_A": 2.14, "bader_charge_e": -1.34}}}, "r²SCAN": {"a_b_c_A": [5.266, 5.042, 5.098]}, "PBEsol": {"a_b_c_A": [5.245, 5.019, 5.072]}, "LDA": {"a_b_c_A": [5.207, 4.982, 5.03]}, "gap_eV": {"r²SCAN+rVV10": 4.08, "r²SCAN": 4.08, "PBEsol": 3.57, "LDA": 3.58, "HSE06": 5.2}, "last_filled_and_first_empty_levels'_shifts_from_the_polar_phase_eV": {"HSE06": [-0.09, -0.13]}}, "tetragonal (P4₂/nmc)": {"search": "PET-MAD relaxed 51 starts, of which 51 kept this phase, and r²SCAN+rVV10 refined 5.", "r²SCAN+rVV10": {"a_b_c_A": [5.197, 5.09, 5.079], "volume_per_cation_site_A3": 33.59, "by_element": {"Ta": {"coordination": 4.7, "bond_A": 1.951, "bader_charge_e": 3.0}, "Zr": {"coordination": 6.7, "bond_A": 2.156, "bader_charge_e": 2.7}, "Ca": {"coordination": 7.7, "bond_A": 2.34, "bader_charge_e": 1.59}, "O": {"coordination": 3.3, "bond_A": 2.145, "bader_charge_e": -1.34}}, "rms_shift_from_the_pure_phase_A": 0.12, "share_of_Hf_and_Zr_with_eight_bonds_of_those_that_vacancies_allow": 0.97}, "r²SCAN": {"a_b_c_A": [5.23, 5.098, 5.09]}, "PBEsol": {"a_b_c_A": [5.173, 5.08, 5.067]}, "LDA": {"a_b_c_A": [5.04, 5.101, 5.04]}, "gap_eV": {"r²SCAN+rVV10": 4.39, "r²SCAN": 4.39, "PBEsol": 3.89, "LDA": 3.93, "HSE06": 5.54}, "last_filled_and_first_empty_levels'_shifts_from_the_polar_phase_eV": {"HSE06": [-0.13, 0.16]}}, "non-polar orthorhombic (Pbcn)": {"search": "PET-MAD relaxed 51 starts, of which 50 kept this phase, and r²SCAN+rVV10 refined 2.", "not_found": "In r²SCAN+rVV10 it relaxed to a structure nearer to the tetragonal phase. It ended 0.12 Å rms from the pure tetragonal phase, with 0 atoms over 0.7 Å from its sites, and 7% of the way to the polar phase. That end lies at +23.9 meV per formula unit from the polar phase."}}, "r²SCAN+rVV10_structure_of_the_polar_phase": {"cell_A": [[10.539, 0.0, 0.0], [0.0, 10.112, 0.0], [0.0, 0.0, 10.164]], "fractional_positions": {"Ta": "0.0172 0.0084 0.0013; 0.5158 0.5124 0.4975", "Zr": "0.0152 0.0095 0.5000; 0.9852 0.2423 0.2486; 0.9821 0.2432 0.7514; 0.0165 0.5088 0.0013; 0.0168 0.5099 0.4994; 0.9865 0.7388 0.2482; 0.9865 0.7402 0.7486; 0.2361 0.0094 0.2511; 0.2344 0.0070 0.7514; 0.2676 0.2438 0.0034; 0.2639 0.2430 0.5036; 0.2328 0.5068 0.7492; 0.2633 0.7378 0.0035; 0.2653 0.7403 0.4967; 0.5151 0.0071 0.9977; 0.5146 0.0106 0.4998; 0.4845 0.2397 0.2457; 0.4841 0.2430 0.7496; 0.5139 0.5097 0.0006; 0.4842 0.7419 0.2503; 0.4826 0.7416 0.7503; 0.7345 0.0067 0.2501; 0.7339 0.0082 0.7492; 0.7644 0.2416 0.9983; 0.7648 0.2415 0.4988; 0.7357 0.5062 0.2497; 0.7341 0.5098 0.7496; 0.7635 0.7415 0.0028; 0.7675 0.7430 0.4995", "Ca": "0.2373 0.5062 0.2529", "O": "0.1332 0.1383 0.1220; 0.1157 0.1460 0.3757; 0.1337 0.1450 0.6290; 0.1072 0.1362 0.8795; 0.0589 0.4025 0.1710; 0.1794 0.4086 0.4519; 0.0600 0.4135 0.6876; 0.1823 0.4078 0.9285; 0.1226 0.6538 0.1194; 0.1140 0.6511 0.3807; 0.1345 0.6453 0.6268; 0.1163 0.6448 0.8738; 0.0613 0.9152 0.1743; 0.1830 0.9122 0.4308; 0.0657 0.9105 0.6819; 0.1792 0.9136 0.9379; 0.3857 0.0954 0.1254; 0.3672 0.1127 0.3758; 0.3838 0.1045 0.6269; 0.3641 0.1078 0.8754; 0.3225 0.3248 0.1755; 0.4365 0.3520 0.4365; 0.3144 0.3363 0.6864; 0.4358 0.3405 0.9291; 0.3907 0.6160 0.1200; 0.3811 0.6068 0.3854; 0.3880 0.6007 0.6236; 0.3638 0.6052 0.8738; 0.3119 0.8375 0.1863; 0.4307 0.8458 0.4288; 0.3141 0.8377 0.6805; 0.4291 0.8425 0.9270; 0.6343 0.1420 0.1247; 0.6167 0.1456 0.3762; 0.6331 0.1447 0.6255; 0.6165 0.1435 0.8745; 0.5663 0.4107 0.1807; 0.6777 0.4151 0.4367; 0.5615 0.4141 0.6723; 0.6827 0.4097 0.9269; 0.6367 0.6430 0.1271; 0.6151 0.6403 0.3781; 0.6313 0.6422 0.6219; 0.6142 0.6445 0.8752; 0.5677 0.9075 0.1775; 0.6813 0.9085 0.4286; 0.5663 0.9091 0.6798; 0.6837 0.9080 0.9289; 0.8891 0.1013 0.1202; 0.8649 0.1052 0.3745; 0.8823 0.1076 0.6252; 0.8681 0.1006 0.8784; 0.8104 0.3333 0.1823; 0.9284 0.3430 0.4277; 0.8122 0.3395 0.6813; 0.9290 0.3405 0.9288; 0.8807 0.6021 0.1261; 0.8655 0.6079 0.3748; 0.8832 0.6066 0.6258; 0.8650 0.6128 0.8756; 0.8160 0.8384 0.1821; 0.9324 0.8430 0.4313; 0.8166 0.8397 0.6816; 0.9374 0.8503 0.9367"}}, "run_times": ["one phase's search with PET-MAD, and its r²SCAN+rVV10 relaxations in our DFT code, 20 runs (96 atoms): 140 to 890 s each on 8 vCPUs (AMD EPYC, Intel Xeon).", "tighter r²SCAN+rVV10 relaxations of the phases in our DFT code, 12 runs (96 atoms): 44 to 179 s each on 8 vCPUs (AMD EPYC, Intel Xeon).", "r²SCAN+rVV10 single points in our DFT code, with a search for lower electronic states and Bader charges (96 atoms): 1,894 s on 8 vCPUs (AMD EPYC).", "the phases, bands and saddle relaxed again in r²SCAN, in our DFT code, with steps from PET-MAD (96 atoms): 1,914 s on 8 vCPUs (AMD EPYC).", "tighter r²SCAN relaxations of the phases in our DFT code (96 atoms): 611 s on 8 vCPUs (Intel Xeon).", "r²SCAN single points in our DFT code, with a search for lower electronic states (96 atoms): 883 s on 8 vCPUs (Intel Xeon).", "the phases, bands and saddle relaxed again in PBEsol, in our DFT code, with steps from PET-MAD (96 atoms): 2,445 s on 8 vCPUs (Intel Xeon).", "tighter PBEsol relaxations of the phases in our DFT code (96 atoms): 416 s on 8 vCPUs (Intel Xeon).", "PBEsol single points in our DFT code, with a search for lower electronic states (96 atoms): 216 s on 8 vCPUs (AMD EPYC).", "the phases, bands and saddle relaxed again in LDA, in our DFT code, with steps from PET-MAD (96 atoms): 3,434 s on 8 vCPUs (AMD EPYC).", "tighter LDA relaxations of the phases in our DFT code (96 atoms): 112 s on 8 vCPUs (Intel Xeon).", "LDA single points in our DFT code, with a search for lower electronic states (96 atoms): 172 s on 8 vCPUs (Intel Xeon).", "HSE06 single points in our DFT code, with a search for lower electronic states (96 atoms): 4,753 s on 16 vCPUs (Intel Xeon).", "r²SCAN+rVV10 single points in our DFT code, with a search for lower electronic states, 3 runs (96 atoms): 309 to 485 s each on 8 vCPUs (AMD EPYC, Intel Xeon).", "HSE06 single points in our DFT code, with a search for lower electronic states (96 atoms): 71 s on one H100."]}